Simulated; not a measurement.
{"formula": "C12H8AgN3O5", "space_group": "P-1", "property": "relaxed structure and formation energy", "method": {"name": "r²SCAN+rVV10", "program": "dft", "known_error": "On molecular and organic crystals with hydrogen in our tests, none with a Hubbard U, it put 14 formation energies 0.1 eV per atom below their measured enthalpies, and made volumes 5% too small, on average. Its competing phases and elements may have used any of our builds. Put on one zero, their energies agreed within 0.13 meV per atom in nine of ten, but about one magnetic run in fifty ended in another state."}, "notes": ["The hull is built from a list of measured and predicted phases of these elements, in the same method. Most of those were relaxed by a learned potential and then loosely by DFT, which in a few left the potential's cell as it was.", "In our tests the cohesive energies of 22 transition metals missed by 0.4 eV per atom on average, and a compound carries its elements' errors in proportion.", "The formation energy leaves out zero-point energy, which matters with so much hydrogen, and in our tests those of compounds rich in N–H bonds lay 0.06 to 0.19 eV per atom below their measured enthalpies.", "An organic compound can lie far above the hull and still keep, since its bonds change only over high barriers.", "The groups are judged by their atoms' distances, and leave out bonds to metals.", "A label such as C1 counts that element's sites, in the structure's order.", "The formation energy is relative to fcc Ag, graphite, O₂ molecules, N₂ molecules and H₂ molecules.", "Our list of phases has no other structure of this formula, so none was compared.", "r²SCAN+rVV10 puts Cu's and Ag's filled d levels too high, so such a compound's gap is typically 0.6 to 1.1 eV too narrow, and can close."], "values": {"formation_energy_eV_per_atom": -0.162, "energy_above_hull_meV_per_atom": 387, "cohesive_energy_eV_per_atom": 5.09, "band_gap_eV": 1.09, "gap_is_direct": true, "least_direct_gap_eV": 1.09, "density_g_per_cm3": 2.29, "volume_Å3_per_atom": 9.55, "magnetic_order": "none", "covalent_groups_of_non_metals_per_formula_unit": {"C12H8N2O2": 1, "NO3": 1}, "dimensions_of_bonding": 1, "is_polar": false, "nearest_neighbours_Å": {"N–H": 1.01, "C–H": 1.08, "C–O": 1.24, "O–N": 1.25, "C–N": 1.33, "Ag–N": 2.25}, "neighbours": {"Ag": "1 N at 2.25 Å and 5 O at 2.40 to 2.87 Å [2 more N at 3.00 to 3.03 Å]", "C1, C8 and C9": "1 N at 1.33 to 1.37 Å and 2 C at 1.38 to 1.49 Å", "C2, C4, C5, C6, C11 and C12": "1 H at 1.08 to 1.09 Å and 2 C at 1.36 to 1.43 Å (C–C–C 118 to 121°)", "C3, C7 and C10": "1 O at 1.24 to 1.36 Å and 2 C at 1.36 to 1.49 Å", "O1": "1 N at 1.25 Å and 2 Ag at 2.58 and 2.86 Å", "O2": "1 C at 1.24 Å", "O3": "2 C at 1.35 and 1.36 Å (120° apart)", "O4": "1 N at 1.26 Å and 2 Ag at 2.40 and 2.87 Å", "O5": "1 N at 1.26 Å and 1 Ag at 2.42 Å (N–O–Ag 107°)", "N1": "2 C at 1.33 and 1.37 Å (119° apart) and 1 Ag at 2.25 Å", "N2": "2 H at 1.01 and 1.02 Å (118° apart) and 1 C at 1.33 Å", "N3": "3 O (1 at 1.25 and 2 at 1.26 Å)", "H1, H3, H5, H6, H7 and H8": "1 C at 1.08 to 1.09 Å", "H2": "1 N at 1.02 Å, facing 1 O at 1.96 Å (N–H···O 147°)", "H4": "1 N at 1.01 Å, facing 1 O at 2.34 Å (N–H···O 123°)"}, "shortest_distances_of_other_pairs_Å": {"Ag–C": 3.03}, "lowest_mixture_of_other_formulas": [{"formula": "NH4HCO3", "space_group": "Pccn", "share_of_atoms": 0.517, "formation_energy_eV_per_atom": -0.965, "structure_is_from": "the Materials Project"}, {"formula": "C", "share_of_atoms": 0.345}, {"formula": "C3H3O3N3", "space_group": "C2/c", "share_of_atoms": 0.069, "formation_energy_eV_per_atom": -0.711, "structure_is_from": "the Materials Project"}, {"formula": "N2", "space_group": "P4_2/mnm", "share_of_atoms": 0.035, "formation_energy_eV_per_atom": -0.047, "structure_is_from": "the Materials Project"}, {"formula": "Ag", "share_of_atoms": 0.035}], "energy_above_that_mixture_meV_per_atom": 387}, "structure": {"cell": {"a": 5.101, "b": 10.309, "c": 10.87, "alpha": 99.78, "beta": 99.72, "gamma": 91.99}, "sites": [["Ag", "2i", 0.1375, 0.1854, 0.4579], ["C", "2i", 0.0273, 0.4074, 0.2873], ["C", "2i", 0.0495, 0.397, 0.8105], ["C", "2i", 0.0745, 0.4866, 0.1989], ["C", "2i", 0.1614, 0.5532, 0.636], ["C", "2i", 0.2349, 0.3609, 0.7336], ["C", "2i", 0.2921, 0.4394, 0.6468], ["C", "2i", 0.3174, 0.8137, 0.9561], ["C", "2i", 0.3201, 0.2564, 0.2156], ["C", "2i", 0.3683, 0.8961, 0.8609], ["C", "2i", 0.3685, 0.3362, 0.1218], ["C", "2i", 0.4617, 0.6975, 0.9602], ["C", "2i", 0.4538, 0.1406, 0.2192], ["O", "2i", 0.1217, 0.9352, 0.3729], ["O", "2i", 0.1507, 0.8457, 0.0249], ["O", "2i", 0.2429, 0.4485, 0.1166], ["O", "2i", 0.2915, 0.7907, 0.4819], ["O", "2i", 0.4547, 0.097, 0.6087], ["N", "2i", 0.155, 0.2934, 0.2958], ["N", "2i", 0.2328, 0.0038, 0.8585], ["N", "2i", 0.3176, 0.8764, 0.4144], ["H", "2i", 0.0019, 0.337, 0.8777], ["H", "2i", 0.0926, 0.0251, 0.9137], ["H", "2i", 0.204, 0.6156, 0.57], ["H", "2i", 0.2399, 0.056, 0.7883], ["H", "2i", 0.3381, 0.2719, 0.7411], ["H", "2i", 0.4427, 0.4112, 0.5895], ["H", "2i", 0.418, 0.0801, 0.2878], ["H", "2i", 0.4271, 0.6347, 0.0269]], "relaxed_in": "r²SCAN+rVV10", "before_relaxation": {"source": "a measured one from the Crystallography Open Database", "space_group": "P-1", "cell": {"a": 5.165, "b": 10.343, "c": 11.074, "alpha": 99.01, "beta": 98.9, "gamma": 91.96}, "sites": [["Ag", "2i", 0.1341, 0.1805, 0.4541], ["C", "2i", 0.0319, 0.4059, 0.2851], ["C", "2i", 0.049, 0.4002, 0.8125], ["C", "2i", 0.0769, 0.4842, 0.1975], ["C", "2i", 0.153, 0.5553, 0.6381], ["C", "2i", 0.231, 0.3644, 0.736], ["C", "2i", 0.2846, 0.4424, 0.6488], ["C", "2i", 0.3133, 0.814, 0.9514], ["C", "2i", 0.3249, 0.2559, 0.2164], ["C", "2i", 0.3648, 0.8966, 0.8571], ["C", "2i", 0.3726, 0.3357, 0.1226], ["C", "2i", 0.4588, 0.6974, 0.957], ["C", "2i", 0.4596, 0.1398, 0.2214], ["O", "2i", 0.1163, 0.9283, 0.3823], ["O", "2i", 0.1474, 0.8443, 0.0177], ["O", "2i", 0.246, 0.4476, 0.1159], ["O", "2i", 0.3032, 0.7877, 0.4865], ["O", "2i", 0.4647, 0.0998, 0.61], ["N", "2i", 0.1616, 0.2915, 0.2952], ["N", "2i", 0.2287, 0.0041, 0.8547], ["N", "2i", 0.317, 0.8718, 0.418], ["H", "2i", 0.018, 0.35, 0.868], ["H", "2i", 0.109, 0.018, 0.898], ["H", "2i", 0.186, 0.614, 0.582], ["H", "2i", 0.238, 0.044, 0.792], ["H", "2i", 0.314, 0.289, 0.748], ["H", "2i", 0.406, 0.421, 0.596], ["H", "2i", 0.423, 0.081, 0.279], ["H", "2i", 0.427, 0.646, 0.015]]}}, "measured": ["Measured at 100 K: a = 5.165 Å, b = 10.343 Å, c = 11.074 Å, α = 99.01°, β = 98.90° and γ = 91.96° (Pandurangan et al., Metallomics : integrated biometal science, 2010; COD 1515897). The relaxed volume is 3.9% smaller. In the measured cell, the relaxed fractional coordinates put every atom but H within 0.15 Å of its measured place, and every H within 0.24 Å. A measured place of H is often rough, above all where it was found with X-rays, which hardly see H and put it too near the atom that it is bonded to."], "notes_on_the_results": {"notes": ["DFT reaches this structure both by itself and after a learned potential has taken the relaxation's first steps. No distortion of lower symmetry was looked for, except any that an order of spins or orbitals brings, so the crystal may be unstable against one.", "Through its 5 O, Ag shares edges with 1 Ag and 2 N, and corners with 2 Ag (Ag–O–Ag 151°) and 1 N. Through its 3 O, N3 shares edges with 2 Ag, and a corner with 1 Ag. That count leaves out C.", "The strongest bonds, judged by their lengths, form chains, and the shortest contact between those is O–H at 1.96 Å. Between atoms other than H it is O–N at 2.87 Å.", "No lower state came from starting with parallel or opposed spins.", "The band gap is direct, at the zone-boundary point k = (0.5, 0, 0). The conduction bands are as low at the zone-boundary point k = (0.5, 0.5, −0.5), to within 0.01 eV. Here k is in the reciprocal axes of the conventional cell."]}, "run_times": {"relaxation_and_ground_state": ["The learned potential PET-MAD, first guess at the structure, which DFT may not use (58 atoms): 75 s on 4 vCPUs (AMD EPYC).", "r²SCAN+rVV10 single point, 4 runs (58 atoms): from 10 s (16 k-points, light settings) to 22 s (20 k-points, spin-polarised) on 16 vCPUs (AMD EPYC), summing to 65 s.", "r²SCAN+rVV10 relaxation, 5 runs (58 atoms): from 13 s (20 k-points, 2 steps) to 51 s (20 k-points, 17 steps) on 16 vCPUs (AMD EPYC), summing to 2.5 min.", "r²SCAN+rVV10 single point with band energies, 2 runs (58 atoms, 20 k-points): 17 s (bands at 32 k-points) and 43 s (bands at 105 k-points) on 16 vCPUs (AMD EPYC).", "Together these used 79 vCPU-minutes."]}}